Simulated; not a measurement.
{"formula": "C14H22N2NiO4S4", "space_group": "P-1", "property": "electric field gradients and quadrupole couplings", "method": {"name": "r²SCAN+rVV10", "program": "our DFT code", "known_error": "In our tests on 74 crystals, 83 quadrupole couplings of various elements lay typically 10% from the measured ones, and within 25% four times in five, though small ones can be far off."}, "notes": ["The gradients are for atoms at rest. Vzz is the tensor's principal value of largest size. A coupling is the size of eQVzz/h, for the isotope's tabulated quadrupole moment Q (Stone, IAEA, INDC(NDS)-0833, 2021). A site's number counts its element's sites in the structure's order.", "The gradient at Ni is less sure than the known error says. In our repeats of gradients over 0.3 × 10²¹ V/m² that passed our other checks, our DFT code's and VASP's sizes differed by over a quarter at 17 of 48 sites of Ni and 12 of 44 of Ir, against 4% of all others.", "Our tests had no ²H, and no ¹⁴N in a molecule. Where water or a CH₃, NH₃ or NH₄ group turns, a measured coupling is an average, and can be far smaller."], "caution": "Some of these results are doubtful; see the notes after them.", "values": {"sites": {"N": {"Vzz_1e21_V_per_m2": -2.36, "asymmetry": 0.66, "Vzz_axis": "at 20° to the line to its nearest atom, an H", "isotope": "14N", "quadrupole_coupling_size_MHz": 1.17, "highest_NQR_line_MHz": 1.07}, "H1": {"Vzz_1e21_V_per_m2": 2.6, "asymmetry": 0.07, "isotope": "2H", "quadrupole_coupling_size_MHz": 0.18, "highest_NQR_line_MHz": 0.138}, "H2": {"Vzz_1e21_V_per_m2": 2.69, "asymmetry": 0.08, "isotope": "2H", "quadrupole_coupling_size_MHz": 0.186, "highest_NQR_line_MHz": 0.143}, "H3": {"Vzz_1e21_V_per_m2": 2.74, "asymmetry": 0.04, "isotope": "2H", "quadrupole_coupling_size_MHz": 0.19, "highest_NQR_line_MHz": 0.144}, "H4": {"Vzz_1e21_V_per_m2": 2.48, "asymmetry": 0.05, "isotope": "2H", "quadrupole_coupling_size_MHz": 0.171, "highest_NQR_line_MHz": 0.131}, "H5": {"Vzz_1e21_V_per_m2": 2.65, "asymmetry": 0.08, "isotope": "2H", "quadrupole_coupling_size_MHz": 0.183, "highest_NQR_line_MHz": 0.141}, "H6": {"Vzz_1e21_V_per_m2": 2.68, "asymmetry": 0.03, "isotope": "2H", "quadrupole_coupling_size_MHz": 0.185, "highest_NQR_line_MHz": 0.14}, "H7": {"Vzz_1e21_V_per_m2": 2.63, "asymmetry": 0.02, "isotope": "2H", "quadrupole_coupling_size_MHz": 0.182, "highest_NQR_line_MHz": 0.137}, "H8": {"Vzz_1e21_V_per_m2": 2.59, "asymmetry": 0.0, "isotope": "2H", "quadrupole_coupling_size_MHz": 0.179, "highest_NQR_line_MHz": 0.134}, "H9": {"Vzz_1e21_V_per_m2": 2.78, "asymmetry": 0.04, "isotope": "2H", "quadrupole_coupling_size_MHz": 0.192, "highest_NQR_line_MHz": 0.146}, "H10": {"Vzz_1e21_V_per_m2": 2.68, "asymmetry": 0.01, "isotope": "2H", "quadrupole_coupling_size_MHz": 0.185, "highest_NQR_line_MHz": 0.14}, "H11": {"Vzz_1e21_V_per_m2": 2.66, "asymmetry": 0.06, "isotope": "2H", "quadrupole_coupling_size_MHz": 0.184, "highest_NQR_line_MHz": 0.141}, "Ni": {"Vzz_1e21_V_per_m2": -12.3, "asymmetry": 0.05, "isotope": "61Ni", "quadrupole_coupling_size_MHz": 48.2, "highest_NQR_line_MHz": 24.1}, "C1": {"Vzz_1e21_V_per_m2": 3.61, "asymmetry": 0.21}, "C2": {"Vzz_1e21_V_per_m2": 3.59, "asymmetry": 0.17}, "C3": {"Vzz_1e21_V_per_m2": 3.47, "asymmetry": 0.19}, "C4": {"Vzz_1e21_V_per_m2": 0.7, "asymmetry": 0.87}, "C5": {"Vzz_1e21_V_per_m2": -0.52, "asymmetry": 0.26}, "C6": {"Vzz_1e21_V_per_m2": 3.72, "asymmetry": 0.22}, "C7": {"Vzz_1e21_V_per_m2": 0.74, "asymmetry": 0.8}, "O1": {"Vzz_1e21_V_per_m2": -14.2, "asymmetry": 0.05, "isotope": "17O", "quadrupole_coupling_size_MHz": 8.79, "highest_NQR_line_MHz": 2.63}, "O2": {"Vzz_1e21_V_per_m2": -14.1, "asymmetry": 0.11, "isotope": "17O", "quadrupole_coupling_size_MHz": 8.7, "highest_NQR_line_MHz": 2.6}, "S1": {"Vzz_1e21_V_per_m2": 13.7, "asymmetry": 0.09, "isotope": "33S", "quadrupole_coupling_size_MHz": 23.0, "highest_NQR_line_MHz": 11.5}, "S2": {"Vzz_1e21_V_per_m2": 13.5, "asymmetry": 0.11, "isotope": "33S", "quadrupole_coupling_size_MHz": 22.7, "highest_NQR_line_MHz": 11.4}}}, "structure": {"cell": {"a": 7.489, "b": 7.804, "c": 8.447, "alpha": 100.5, "beta": 97.98, "gamma": 104.64}, "sites": [["N", "2i", 0.3139, 0.2949, 0.7673], ["H", "2i", 0.0902, 0.0652, 0.7552], ["H", "2i", 0.1015, 0.1431, 0.5708], ["H", "2i", 0.1968, 0.8574, 0.5526], ["H", "2i", 0.2355, 0.3806, 0.8077], ["H", "2i", 0.3386, 0.3929, 0.5558], ["H", "2i", 0.3435, 0.7436, 0.2917], ["H", "2i", 0.3712, 0.959, 0.7309], ["H", "2i", 0.3559, 0.0652, 0.4003], ["H", "2i", 0.3647, 0.6804, 0.4799], ["H", "2i", 0.4005, 0.2829, 0.8688], ["H", "2i", 0.4794, 0.4879, 0.2707], ["Ni", "1a", 0, 0, 0], ["C", "2i", 0.0533, 0.6222, 0.8545], ["C", "2i", 0.1845, 0.1158, 0.6754], ["C", "2i", 0.2454, 0.7312, 0.9623], ["C", "2i", 0.2961, 0.9864, 0.6217], ["C", "2i", 0.4367, 0.0619, 0.5182], ["C", "2i", 0.4346, 0.3782, 0.6593], ["C", "2i", 0.4462, 0.7429, 0.397], ["O", "2i", 0.0318, 0.4644, 0.7828], ["O", "2i", 0.3707, 0.6553, 0.9735], ["S", "2i", 0.1197, 0.2685, 0.1585], ["S", "2i", 0.2705, 0.9524, 0.0576]], "relaxed_in": "r²SCAN+rVV10", "starting_structure": "a measured one from the Crystallography Open Database"}, "ground_state": {"method": "r²SCAN+rVV10", "program": "our DFT code", "energy_above_hull_meV_per_atom": 131, "magnetic_order": "none"}, "notes_on_the_results": {"notes": ["By Löwdin's projections, N's p orbital along the axis of Vzz holds 1.41 electrons, and the two across it 1.27 each on average. These counts move charge from anions to cations, so they compare only between sites with like neighbours, and to about 0.03 electron. In our tests an imbalance of under 0.2 electron followed the gradient poorly.", "Where the asymmetry is near 1, Vzz's sign and axis say little.", "The remaining notes are on the crystal's structure and ground state.", "In our tests on crystals of molecules, so narrow a gap in r²SCAN+rVV10 was typically 40 to 50% narrower than HSE06's."]}, "run_times": {"this_property": ["Our DFT code, r²SCAN+rVV10 single point with electric field gradients (47 atoms, 96 k-points): 24 s on 16 vCPUs (AMD EPYC).", "Our DFT code, r²SCAN+rVV10 single point (47 atoms, 96 k-points): 32 s on 16 vCPUs (AMD EPYC).", "Together these used 15 vCPU-minutes."]}}